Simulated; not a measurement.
{"step": "SiF2CH3* → SiFCH3* + F*", "face": "tetragonal WSi₂(112)", "about": "Part of a network of reactions for the thermal atomic layer deposition of WSi2 on itself. The slab was cut from the crystal at rev-vdW-DF2's lattice (a = 3.226, c = 7.858 Å), and is 8.4 Å thick, with its lowest 57% of atoms held and Si outermost. In rev-vdW-DF2 it had the lowest surface energy of 19 endings of 9 low-index faces that aren't polar, each in its smallest cell, at chemical potentials midway between those of the film's equilibria with its two neighbouring solids. In rev-vdW-DF2's tests of this slab with Cl, CO and an adatom, a finer k-mesh than the energies' moved an energy of adsorption by up to 0.005 eV (0.3%), a wider cell (where the site was the same) by 0.04 eV (2.4%), and more held layers by 0.09 eV (5.5%), where the percentages are of those energies' mean size. Its outer atoms shift off their symmetric places, in patterns that lie within 0.02 eV a cell of one another. The film is taken to be this form of the crystal, though it may grow in another, or be amorphous.", "method": "Plane-wave PAW DFT in our DFT code. rev-vdW-DF2 made the structures and vibrations, from starts that learned potentials proposed, and r²SCAN+rVV10, optB88-vdW and RPBE are single points on those structures. optB88-vdW is close kin to rev-vdW-DF2, so their agreement shows little, and RPBE has no dispersion, so it binds large fragments too weakly. A star marks what is adsorbed. Each fragment is alone in its cell on a clean face, where a film that grows is crowded and rough. Energies are electronic, with no zero-point energy unless they say so. The slab is W24Si60, with its lowest 48 atoms held, in a cell of 1.24 nm² by 25 Å, with a dipole correction. Its k-mesh is 2×2 shifted for structures and 3×3 for energies, which are extrapolated from a Gaussian smearing of 0.2 eV. Each energy had a search for lower electronic states. rev-vdW-DF2's also tested for a magnet, and the other methods have spin only where it found one. Wavenumbers are with the slab held still, so by the reduced mass the stretch of a bond to one of its atoms is too low, by up to about half where that atom is much the lighter. Reactants and products are each at their lowest found, and apart, from runs that aren't among those timed here. Atoms count as bonded within 1.22 times the sum of their covalent radii plus 0.1 Å, and hollows of different stacking aren't told apart.", "search": "The learned potential PET-MAD began 18 scans and 40 guesses with the bonds half made, and refined the lowest, which it also tried at 24 other places. Another learned potential climbed from 32 copies of the lowest tops. A second search began from a low pose of SiF2CH3* that DFT had relaxed, and DFT also tried pulling that apart. DFT tried 2 of the lowest paths, and a lower one may exist. Moves between sites and conformers are taken to be faster than the step. One calculator jumped between all these structures, which is the likely cause of any warning on its trajectory's energy.", "known_errors": ["Against 15 barriers of small molecules on Ru, Rh, Ir and NiAl, derived from measurements (three are those of functionals that match molecular beams, one of them RPBE), the mean absolute error was 0.41 eV (46% of the mean size) in rev-vdW-DF2, 0.50 (55%) in r²SCAN+rVV10, 0.35 (39%) in optB88-vdW and 0.16 (18%) in RPBE. On average rev-vdW-DF2 put the 7 from the gas 0.56 eV (77%) too low, the 5 splittings on the surface 0.29 eV (31%) too low and the 3 recombinations 0.28 eV (22%) too high. In rev-vdW-DF2, 29 differences between them of over 0.2 eV (0.87 on average) were 58% off, and 86% had the right sign. So rev-vdW-DF2 missed our pass mark (0.2 eV and 25%, with differences under 50% off and 85% right in sign). RPBE met it. Trends between faces are barely tested. No measured case had a halogen, a precursor or a large ligand, or was on Mo or a silicide.", "A random 162 steps were searched again on PET-MAD alone, about three times as hard and from another seed. In rev-vdW-DF2 its top was over 0.1 eV lower (about 14% of a typical barrier) in 24, and that much higher in 11. Only 10 of the lower ones were converged saddles that lead to the products, and those were at most 0.5 eV lower.", "As a test of the program alone, VASP made r²SCAN+rVV10 single points on the same structures for 1099 steps of smaller fragments without spin. Its barriers differed from our DFT code's by a mean 0.004 eV (0.6% of their mean size), and by at most 0.03."], "outcome": "On the lowest proposed path DFT found no saddle, and its start relaxed straight to the products. The top is no stationary point: DFT relaxed it with its reacting coordinates held where PET-MAD's path was highest, and with springs on any other bond within the adsorbate that was about to part. Its distances from the slab were held too, as a first relaxation slid away from that point or was otherwise unsound.", "top_above_the_reactants_eV": {"rev-vdW-DF2": 0.36, "r²SCAN+rVV10": 0.3, "optB88-vdW": 0.45, "RPBE": 0.71, "range": "0.41 eV, 90% of their mean size (0.15 eV without RPBE)"}, "reaction_energy_eV": {"rev-vdW-DF2": -0.19, "r²SCAN+rVV10": -0.28, "optB88-vdW": -0.11, "RPBE": 0.03, "range": "0.31 eV, 203% of their mean size (0.17 eV without RPBE)", "signs": "too near zero to tell"}, "rates": {"about": "By transition-state theory, at kT/h over the highest in free energy of the top and the two sides, with no tunnelling, diffusion or count of equivalent paths. Where two fragments meet, a constant is per site, and is to be multiplied by both coverages. The adsorbate's atoms vibrate harmonically on a rigid slab, with imaginary modes and those under 50 cm⁻¹ raised to that, which understates the entropy of what is loosely bound.", "°C": [200, 300, 400], "forward": {"rev-vdW-DF2_zero_point_change_to_the_top_eV": -0.03, "rev-vdW-DF2_prefactor_over_the_top_at_300_°C_per_s": "5.9e+11", "log10_rate_constant_per_s": {"rev-vdW-DF2": [8.1, 8.8, 9.3], "r²SCAN+rVV10": [8.8, 9.3, 9.7], "optB88-vdW": [7.2, 8.0, 8.6], "RPBE": [4.5, 5.7, 6.7], "range": [4.3, 3.6, 3.0], "range_without_RPBE": [1.6, 1.3, 1.1]}}, "backward": {"rev-vdW-DF2_zero_point_change_to_the_top_eV": -0.01, "rev-vdW-DF2_prefactor_over_the_top_at_300_°C_per_s": "2.0e+12", "log10_rate_constant_per_s": {"rev-vdW-DF2": [6.5, 7.5, 8.2], "r²SCAN+rVV10": [6.2, 7.3, 8.0], "optB88-vdW": [6.3, 7.4, 8.1], "RPBE": [5.1, 6.4, 7.3], "range": [1.4, 1.1, 0.9], "range_without_RPBE": [0.3, 0.2, 0.2]}}}, "in_rev-vdW-DF2": {"apart": {"SiF2CH3*": "Si to 1 Si", "SiFCH3*": "Si to 1 Si and 1 W", "F*": "F to 1 Si"}, "along_the_path": {"top": {"eV_against_the_top_on_the_structures_mesh": 0.0, "parting_Si5–F7_Å": 2.12, "bonded": "Si to 2 Si and 1 W; F to 1 Si"}, "after": {"eV_against_the_top_on_the_structures_mesh": -0.64, "parting_Si5–F7_Å": 2.99, "bonded": "Si to 1 Si and 1 W; F to 1 Si"}}, "at_the_top": {"bonds_to_the_slab_Å": {"Si5–W(s)": [2.45], "Si5–Si(s)": [2.67, 2.88], "F7–Si(s)": [1.73]}, "own_bonds_Å": {"C1–H2": 1.1, "C1–H3": 1.1, "C1–H4": 1.1, "C1–Si5": 1.86, "Si5–F6": 1.62, "Si5–F7": 2.12}, "bader_charge_e": -0.61, "bader_charges_e": {"C1": -0.74, "H2": 0.04, "H3": 0.03, "H4": 0.03, "Si5": 1.78, "F6": -0.87, "F7": -0.88}, "work_function_eV": {"clean": 4.63, "with_it": 4.43}, "d_band_centre_of_the_bonded_atoms_when_clean_eV": -0.31, "largest_move_of_a_slab_atom_Å": 0.7, "wavenumbers_cm-1": "34 90 96 109 144 170 203 208 259 336 494 704 735 763 815 1236 1390 1393 2939 3017 3027", "structure_Å": "C1 0.00 0.00 2.76; H2 -0.40 -0.55 3.63; H3 -0.62 0.89 2.57; H4 1.02 0.34 3.02; Si5 0.04 -1.14 1.29; F6 0.67 -2.51 1.90; F7 -1.89 -1.94 1.68; W(s) -0.20 -0.67 -1.10; Si(s) 2.25 -1.49 -0.52; Si(s) -2.12 -1.97 -0.04"}}, "doubts": ["Some of these results are doubtful; see the notes after them."], "notes_on_the_results": {"doubts": ["The top moves distant atoms of the slab by up to 0.45 Å, so its energy may include a change of the face itself."]}, "run_times": ["a search for a fragment's poses with the learned potential PET-MAD (91 atoms): 740 s on 16 vCPUs (AMD EPYC).", "a search for a step's saddles with the learned potential PET-MAD, 2 runs (91 atoms): 860 to 1,202 s each on 16 vCPUs (AMD EPYC, Intel Xeon).", "rev-vdW-DF2 search for a saddle and its ends in our DFT code, with the learned potential PET-MAD choosing the steps, 4 runs (91 atoms): 951 to 5,460 s each on 16 vCPUs (AMD EPYC, Intel Xeon).", "rev-vdW-DF2 relaxation of a slab in our DFT code (84 atoms): 26 s on 16 vCPUs (AMD EPYC).", "rev-vdW-DF2 single point on a slab in our DFT code, with a search for lower electronic states, 3 runs (84 to 91 atoms): 16 to 354 s each on 16 vCPUs (AMD EPYC, Intel Xeon).", "r²SCAN+rVV10 single point on a slab in our DFT code, with a search for lower electronic states, 2 runs (84 to 91 atoms): 82 to 154 s each on 16 vCPUs (AMD EPYC, Intel Xeon).", "optB88-vdW single point on a slab in our DFT code, with a search for lower electronic states, 2 runs (84 to 91 atoms): 29 to 65 s each on 16 vCPUs (AMD EPYC).", "RPBE single point on a slab in our DFT code, with a search for lower electronic states, 2 runs (84 to 91 atoms): 19 to 46 s each on 16 vCPUs (AMD EPYC, Intel Xeon).", "searches for saddles and their ends with a learned potential, and not DFT (91 atoms): 19 s on one shared H100.", "rev-vdW-DF2 relaxation of a held top in our DFT code, with the learned potential PET-MAD choosing the steps, 2 runs (91 atoms): 140 to 224 s each on 16 vCPUs (Intel Xeon).", "rev-vdW-DF2 force constants of an adsorbate by finite differences in our DFT code, 2 runs (91 atoms): 268 to 411 s each on 16 vCPUs (AMD EPYC, Intel Xeon)."]}